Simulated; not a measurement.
{"formula": "RbLuMo2O8", "space_group": "P-3m1", "property": "band gap", "method": {"name": "HSE06, without phonons or spin–orbit coupling, but for the values that name the coupling", "program": "dft"}, "notes": ["The change that spin–orbit coupling makes to the gap is from HSE06 made self-consistent with it."], "values": {"band_gap_eV": 5.56, "gap_type": "indirect, but nearly direct", "valence_top_at": "M", "conduction_bottom_at": "Γ", "least_direct_gap_eV": 5.58, "least_direct_gap_at": "Γ", "band_gap_with_spin_orbit_eV": 5.53, "least_direct_gap_with_spin_orbit_eV": 5.55}, "structure": {"cell": {"a": 5.922, "c": 7.655}, "sites": [["Rb", "1a", 0, 0, 0], ["Lu", "1b", 0, 0, 0.5], ["Mo", "2d", "1/3", "2/3", 0.2501], ["O", "2d", "1/3", "2/3", 0.0253], ["O", "6i", 0.1689, 0.8311, 0.3249]], "relaxed_in": "r²SCAN", "starting_structure": "a calculated one from the Open Quantum Materials Database"}, "ground_state": {"method": "r²SCAN", "program": "dft", "energy_above_hull_meV_per_atom": 15, "band_gap_eV": 4.48, "magnetic_order": "none"}, "notes_on_the_results": {"notes": ["The remaining notes are on the crystal's structure and ground state.", "The crystal lies 15 meV per atom above another structure of this formula, one built by analogy with a form of KLuMo₂O₈, in space group Pbcn."], "on_the_method": {"known_error": "In our tests on 35 oxides of early transition metals to which it gave over 4 eV, HSE06's gap was always wider than the measured one, mostly an edge of absorption, by 1.0 eV on average."}}, "run_times": {"this_property": ["HSE06 single point with band energies (12 atoms, 36 k-points, bands at 3 k-points): 16 s on 16 vCPUs (Intel Xeon).", "r²SCAN+SOC single point with band energies (12 atoms, 36 k-points, with a search for the band edges over many further k-points): 13 s on 16 vCPUs (Intel Xeon).", "HSE06+SOC single point (12 atoms, 36 k-points): 77 s on 16 vCPUs (Intel Xeon).", "Together these used 28 vCPU-minutes."]}}